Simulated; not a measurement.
{"formula": "TaMn2", "space_group": "Cmcm", "property": "relaxed structure and ground state", "method": {"name": "HSEsol", "program": "dft", "in_general": "The crystal is relaxed with density functional theory in a plane-wave PAW code, using HSEsol, a hybrid of PBEsol with a quarter of exact exchange at short range, with spin. DFT starts from a learned potential's guess (PET-MAD or PET-OMat) where that lies near the starting structure, and from the starting structure too where the guess goes far. A few collinear magnetic orders are tried wherever a moment survives, and the relaxation keeps the starting symmetry unless such an order lowers it. All this is at 0 K, for perfectly ordered crystals, without zero-point energy, spin–orbit coupling, a Hubbard U or long-range dispersion forces. Here r²SCAN relaxes each crystal first and searches its magnetic orders. HSEsol then relaxes it again on a coarser k-mesh, and its energy is corrected to the usual mesh by the change that r²SCAN shows between the two. In HSE06, where we tested it, that leaves an error of about 2 meV per atom in an insulator, and up to 20 in a metal. Where both functionals give a crystal no moments and a gap of over 0.15 eV, and r²SCAN shows that the coarser mesh displaces its structure, that is corrected in the same way.", "caveats": ["In a magnetic alloy or element, HSEsol has several states of the d orbitals, and one of lower symmetry may lie below this one. In our tests in HSE06 one did in four of eight such metals, by 0.04 to 0.21 eV per atom.", "HSEsol keeps HSE06's screening length, which HSE06's authors chose partly by its agreement with 13 solids' measured band gaps."]}, "notes": ["In a magnetic alloy or element, HSEsol has several states of the d orbitals, and one of lower symmetry may lie below this one. In our tests in HSE06 one did in four of eight such metals, by 0.04 to 0.21 eV per atom.", "HSEsol began from r²SCAN's result, and ran on a coarser k-mesh. Its energy is corrected to the usual mesh by the change that r²SCAN shows between the two, which in a metal leaves it uncertain by 5 to 20 meV per atom."], "structure": {"cell": {"a": 5.189, "b": 8.729, "c": 8.134}, "sites": [["Ta", "8f", 0, 0.3459, 0.0712], ["Mn", "4a", 0, 0, 0], ["Mn", "4c", 0, 0.8278, 0.25], ["Mn", "8g", 0.2455, 0.5911, 0.25]], "relaxed_in": "HSEsol", "starting_structure": "a calculated one from the Materials Project", "before_relaxation": {"space_group": "P6_3/mmc", "cell": {"a": 4.952, "c": 7.869}, "sites": [["Ta", "4f", "1/3", "2/3", 0.0603], ["Mn", "2a", 0, 0, 0], ["Mn", "6h", 0.8301, 0.6602, 0.25]]}}, "values": {"volume_Å3_per_atom": 15.35, "density_g_per_cm3": 10.49, "formation_energy_eV_per_atom": 0.126, "band_gap_eV": 0.0, "magnetic_order": "antiferromagnetic", "net_spin_moment_μB_per_formula_unit": 0.0, "largest_atomic_spin_moment_μB": 3.73}, "notes_on_the_results": {"notes": ["Relaxed TaMn₂: space group Cmcm, 12 atoms in the primitive cell, 15.35 Å³ per atom, 10.49 g/cm³", "The crystal began in space group P6_3/mmc with 12 atoms in the primitive cell, and lost some of that symmetry.", "Neighbours: Ta has 12 Mn at 2.88 to 3.07 Å and 4 Ta (1 at 2.91, 1 at 2.93 and 2 at 3.30 Å). Mn1 has 6 Mn (2 at 2.53 and 4 at 2.55 Å) and 6 Ta (4 at 2.98 and 2 at 3.07 Å) [icosahedron]. Mn2 has 6 Mn (2 at 2.43, 2 at 2.53 and 2 at 2.65 Å) and 6 Ta (4 at 2.98 and 2 at 3.02 Å) [icosahedron]. Mn3 has 6 Mn at 2.43 to 2.65 Å and 6 Ta (2 at 2.88, 2 at 2.96 and 2 at 2.97 Å) [icosahedron].", "Formation energy: 0.126 eV per atom, from bcc Ta (space group Im-3m) and antiferromagnetic δ-Mn (space group Im-3m, not its usual form).", "Magnetism: antiferromagnetic, with no net moment. Spins are opposed in all of the Mn2–Mn3 pairs at 2.43 Å and in all of the Mn1–Mn2 pairs at 2.53 Å. The moments within atomic spheres, whose radii are about 0.4 of each atom's shortest bond and so grow with it, are Ta ±0.11, Mn1 ±3.73, Mn2 ±3.63, Mn3 ±3.63 μB. This order is the lowest that a search in r²SCAN found from 40 collinear starts. In r²SCAN itself, the best order with opposed spins lies 90 meV per Mn below parallel spins.", "r²SCAN had relaxed the crystal to 14.25 Å³ per atom.", "Band gap (HSEsol): none, so it is a metal."]}, "run_times": {"this_calculation": ["r²SCAN single point, 6 runs (12 atoms, spin-polarised): from 16 s (75 k-points) to 36 s (240 k-points, light settings) on 4 vCPUs (AMD EPYC), summing to 2.5 min.", "r²SCAN single point (12 atoms, 245 k-points, spin-polarised, light settings): 1.8 min on 16 vCPUs (Intel Xeon).", "r²SCAN relaxation, 7 runs (spin-polarised): from 15 s (12 atoms, 320 k-points, 8 steps) to 1.8 min (12 atoms, 320 k-points, 10 steps) on 16 vCPUs, summing to 5.0 min.", "r²SCAN single point, 22 runs (12 atoms): from 5 s (245 k-points, light settings) to 32 s (245 k-points, spin-polarised, light settings) on 4 vCPUs (AMD EPYC), summing to 6.6 min.", "r²SCAN single point, 25 runs (spin-polarised): from 9 s (12 atoms, 700 k-points) to 86 s (24 atoms, 250 k-points) on 16 vCPUs, summing to 12 min.", "HSEsol single point, 2 runs (24 atoms, 54 k-points, spin-polarised): 6.9 to 16 min each on 32 vCPUs (AMD EPYC).", "HSEsol single point, 2 runs (12 atoms, 108 k-points, spin-polarised): 2.3 to 7.5 min each on 16 vCPUs (AMD EPYC).", "HSEsol relaxation (24 atoms, 54 k-points, spin-polarised, 6 steps): 35 min on 32 vCPUs (AMD EPYC).", "HSEsol relaxation (12 atoms, 108 k-points, spin-polarised, 8 steps): 31 min on 16 vCPUs (Intel Xeon).", "Together these used 47 vCPU-hours."]}}